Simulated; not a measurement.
{"formula": "CsAg3Cd4F12", "space_group": "Im-3", "property": "band gap", "method": {"name": "HSE06, without phonons or spin–orbit coupling, but for the values that name the coupling", "program": "dft", "known_error": "In our tests on 80 compounds of Cu or Ag, HSE06 missed the measured gap by 0.35 eV on average, and was usually too narrow."}, "values": {"band_gap_eV": 3.09, "gap_type": "direct", "valence_top_at": "Γ", "conduction_bottom_at": "Γ", "least_direct_gap_eV": 3.09, "band_gap_with_spin_orbit_eV": 3.04}, "structure": {"cell": {"a": 8.554}, "sites": [["Cs", "2a", 0, 0, 0], ["Ag", "6b", 0, 0.5, 0.5], ["Cd", "8c", 0.25, 0.25, 0.25], ["F", "24g", 0, 0.196, 0.3008]], "relaxed_in": "r²SCAN", "starting_structure": "a calculated one from the Alexandria database"}, "ground_state": {"method": "r²SCAN", "program": "dft", "energy_above_hull_meV_per_atom": 39, "band_gap_eV": 1.61, "magnetic_order": "none"}, "notes_on_the_results": {"notes": ["The gap with spin–orbit coupling is HSE06's, less the 0.05 eV that the coupling takes from the gap in r²SCAN on this structure."]}, "run_times": {"this_property": ["HSE06 single point with band energies (20 atoms, 3×3×3 k-mesh, bands at 3 k-points): 25 s on 16 vCPUs (Intel Xeon).", "r²SCAN+SOC single point with band energies (20 atoms, 3×3×3 k-mesh, with a search for the band edges over many further k-points): 16 s on 16 vCPUs (Intel Xeon).", "Together these used 11 vCPU-minutes.", "Of these, the runs added for a study of the band edges with spin–orbit coupling (methods run: r²SCAN+SOC) used 4.3 vCPU-minutes.", "A calculation may also rest on runs that weren't added for it."]}}